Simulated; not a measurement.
{"material": "amorphous SiO₂/largely crystalline HfO₂ with an oxide layer of 50% Mg and 50% Po, at 10.9×10¹⁴ cations/cm²", "family": "thinner and thicker dipole layers between amorphous silica and largely crystalline hafnia", "design": {"dopant": "Mg", "codopant": "Po", "share": 50, "cations": 12}, "added_cations_1e14_per_cm2": {"Mg": 5.44, "Po": 5.44}, "method": "Learned potentials made this structure. NEP89 quenched the two films, and PET-MAD relaxed them, and then, with every mass set to 25 u, melted the middle of the stack at 5000 K, held it at 3200 K for 4.5 ps, cooled it to 1400 K in 9 ps and then to 100 K, and relaxed it. r²SCAN at 500 eV (PAW, Γ point, dipole correction) then relaxed it for up to 12 steps, towards 0.12 eV/Å. Atoms tagged 0 stayed where the potentials put them, and those tagged 2 moved as one body. The undoped stacks' and crystalline oxides' values were calculated beforehand in the DFT code, with the same PAW files. A threshold shift is the vacuum step of a blank, which is the same stack with a layer of HfO₂, less this stack's. The blank's layer has as many cations as this one. What HSE06 adds to the blank is taken from a blank with eight. No cell was tested for whether bonds still join the silica to the hafnia.", "check_against_measurements": "At this dose the method failed its check. With La, Al and Y, mean shifts from the blank were 0.37 V off, where predicting no shift gives 0.29, though the three came out in the measured order. From the stack with no layer, which wasn't the check's zero, they were 0.20 V off. The measured values were interpolated or scaled from other doses, and the other elements and quantities are unchecked at this one. Measured with Mg alone, in other stacks: −0.2 V (Ritzenthaler et al., ICICDT 2015) and −0.5 V (Sato et al., VLSI Symposium 2008), both at unknown doses. No measured shift was compared for Po.", "limits": "There is no silicon channel, gate metal or fixed charge, and the layer was put at the interface by hand. The potentials have no explicit long-range electrostatics. PET-MAD's energies favour large dipoles more than r²SCAN's do, so it probably exaggerates differences between layers. The slab's free faces can set its gap. The melt's height is fixed by an assumed volume for each oxide, which the added thickness mostly repeats.", "note": "This is one small glass. Its step scatters from glass to glass by 0.6 to 1.2 V, depending on the layer, so only the mean of many is a prediction. A state's shares are as the DFT code divides it among the atoms, and another division would give other shares.", "zero_of_the_shifts": "The blank only adds HfO₂ to HfO₂, which should shift nothing, yet its vacuum step lies 0.41 ± 0.05 V from that of the stack with no layer, for an unknown cause. So the zero of these shifts is unsure by about that much, and those from the blank were mostly more negative than the measured ones.", "threshold_shift_of_all_cells_V": {"mean": -0.661, "standard_error": 0.072, "cells": 127, "mean_from_the_stack_with_no_layer": -0.252}, "r2SCAN": {"vacuum_step_hafnia_less_silica_eV": -0.922, "slab_gap_eV": 2.914, "highest_filled_state_shares": {"Si": 0.0, "O": 0.95, "Hf": 0.04, "Mg": 0.01, "Po": 0.0}, "lowest_empty_state_shares": {"Si": 0.03, "O": 0.47, "Hf": 0.01, "Mg": 0.02, "Po": 0.48}, "threshold_shift_V": 0.217, "largest_force_left_eV_per_angstrom": 0.051, "dopants": {"Mg": {"effective_coordination_number": 4.16, "oxygen_bond_angstrom": 1.995, "share_of_its_oxygens_on_Si": 0.3, "share_of_its_oxygens_on_Hf": 0.61}, "Po": {"effective_coordination_number": 3.71, "oxygen_bond_angstrom": 2.089, "share_of_its_oxygens_on_Si": 0.71, "share_of_its_oxygens_on_Hf": 0.21}}, "Si_O_Si_bridges": 37, "oxygens_on_one_Si": 22, "O_O_bonds": 0}, "structure_from_the_learned_potentials": {"cell_angstrom": [10.5, 10.5, 30.0], "elements": "Si Si O O Si O Si O O O O O Si O O O Si O O O O Si O O Si O O O O O Si O O O O O O Si O O Si O O O Si O O O O O O Si O Si O O O Si O Si Si O Si Si Si Si Si O Si O Si O O O O Hf O Hf O O Hf O O Hf Hf Hf O Hf Hf O Hf O O O O O O O O Hf Hf O O O Hf Hf O Hf O O O O O Hf O O Hf Hf O O O Hf O O O O O Hf O O O Hf Hf O O O O Hf Hf Hf O O O O Mg O Po Po Po O O O O Po Mg O O O O O Mg O O Po Mg O Po O O O O O Mg Mg", "tags": "111011001010100101001111001110011000111011100111001000000111101000000110222122221111121121111222212122212212221121122211112111211122212211212121111111111111111111111111111111", "positions_angstrom": [[3.176, 5.593, 15.203], [10.12, 4.82, 11.588], [9.54, 7.658, 10.012], [8.092, 8.083, 7.808], [0.167, 2.726, 9.164], [2.43, 8.308, 12.678], [3.524, 4.917, 7.833], [3.116, 3.634, 6.889], [2.844, 7.924, 9.836], [4.098, 6.416, 5.342], [4.382, 3.341, 11.646], [0.769, 2.7, 5.912], [1.973, 9.784, 12.061], [2.774, 8.664, 6.312], [2.64, 6.227, 7.474], [7.693, 1.679, 9.685], [5.498, 5.743, 5.974], [0.227, 3.94, 10.299], [1.29, 6.825, 5.386], [4.812, 10.078, 5.906], [6.713, 4.28, 14.782], [4.844, 3.597, 10.144], [3.862, 4.397, 16.035], [2.991, 10.309, 10.903], [6.309, 0.128, 6.1], [5.06, 5.32, 7.48], [6.967, 7.032, 10.805], [8.657, 8.949, 16.096], [3.614, 4.459, 9.397], [6.863, 2.955, 7.543], [2.055, 2.389, 6.869], [5.197, 2.224, 9.322], [1.907, 6.287, 15.917], [10.346, 6.828, 7.727], [1.585, 2.335, 8.427], [8.13, 5.674, 8.821], [4.34, 6.835, 15.214], [8.764, 1.048, 10.673], [8.543, 1.8, 12.089], [6.619, 6.899, 5.918], [10.312, 3.415, 14.519], [10.196, 1.423, 10.008], [5.189, 8.99, 10.298], [3.594, 10.123, 8.341], [2.75, 7.057, 6.081], [8.519, 5.02, 11.35], [6.171, 4.533, 10.195], [7.082, 6.863, 16.421], [6.418, 1.572, 5.34], [9.166, 7.465, 5.486], [8.407, 9.976, 10.814], [3.431, 10.082, 6.734], [10.021, 4.987, 5.975], [7.791, 7.989, 6.2], [2.642, 0.963, 6.37], [6.151, 4.342, 5.366], [6.517, 0.387, 7.685], [5.78, 7.977, 11.446], [0.404, 6.227, 11.78], [3.673, 9.341, 9.779], [8.443, 1.126, 13.561], [9.66, 3.036, 7.896], [7.406, 5.533, 10.282], [9.029, 7.041, 8.647], [10.364, 6.546, 6.116], [6.956, 3.012, 5.91], [6.589, 1.735, 8.57], [8.534, 3.008, 5.513], [9.867, 3.431, 6.321], [9.328, 2.084, 14.563], [8.642, 7.342, 16.005], [7.341, 9.453, 5.647], [5.971, 7.341, 24.653], [8.364, 9.09, 22.646], [3.164, 0.34, 24.601], [8.806, 5.501, 20.3], [5.642, 2.091, 22.842], [9.78, 0.337, 23.131], [5.971, 0.341, 24.654], [3.114, 9.092, 22.644], [3.966, 8.896, 20.034], [0.588, 0.355, 16.335], [1.773, 3.398, 20.653], [0.052, 2.145, 20.357], [7.024, 2.199, 20.806], [7.115, 9.09, 24.231], [9.605, 7.524, 21.022], [5.844, 0.579, 17.826], [4.529, 7.341, 23.127], [3.105, 2.371, 18.413], [7.546, 8.952, 20.538], [7.835, 0.916, 17.411], [5.46, 2.232, 16.791], [5.642, 5.59, 22.841], [3.113, 2.092, 22.644], [0.722, 0.337, 24.657], [3.113, 5.594, 22.644], [4.624, 7.259, 20.963], [8.412, 3.842, 24.605], [3.458, 2.078, 20.438], [1.867, 5.588, 24.232], [5.971, 3.842, 24.655], [0.392, 9.089, 22.844], [8.596, 6.782, 14.473], [7.116, 5.59, 24.232], [1.867, 2.088, 24.232], [9.027, 4.688, 18.401], [7.116, 2.09, 24.232], [0.721, 3.839, 24.66], [3.162, 3.84, 24.6], [7.226, 6.904, 19.99], [6.019, 9.3, 19.133], [8.363, 2.092, 22.647], [0.326, 9.04, 20.312], [7.232, 4.233, 20.724], [3.163, 7.341, 24.603], [9.779, 7.338, 23.132], [4.53, 3.842, 23.127], [10.043, 0.271, 21.087], [9.814, 3.892, 21.117], [5.517, 1.932, 19.387], [2.238, 5.314, 20.48], [0.391, 5.588, 22.845], [0.492, 5.843, 19.629], [4.693, 6.868, 11.939], [3.012, 5.056, 18.778], [0.391, 2.089, 22.847], [1.773, 0.878, 17.968], [4.379, 3.878, 21.025], [0.708, 9.638, 18.428], [0.723, 7.338, 24.656], [1.868, 9.087, 24.231], [9.779, 3.838, 23.132], [3.605, 10.219, 18.032], [8.412, 7.341, 24.606], [8.412, 0.339, 24.604], [4.257, 7.647, 18.13], [4.457, 3.834, 17.817], [4.531, 0.342, 23.129], [9.442, 10.16, 17.4], [5.642, 9.091, 22.841], [7.028, 0.244, 21.138], [8.363, 5.593, 22.647], [6.35, 8.722, 12.761], [8.742, 2.786, 17.864], [1.905, 0.404, 13.196], [3.596, 8.567, 16.512], [6.513, 6.173, 14.414], [0.412, 5.235, 17.462], [1.266, 2.696, 14.673], [9.341, 10.27, 13.571], [8.908, 9.255, 19.159], [4.133, 2.021, 14.131], [2.663, 6.639, 11.483], [0.509, 0.711, 14.475], [5.714, 5.099, 18.537], [0.534, 9.504, 11.35], [5.322, 9.671, 16.06], [0.148, 2.109, 18.295], [9.848, 6.921, 17.006], [6.018, 9.91, 14.217], [2.967, 5.008, 13.666], [8.579, 2.076, 19.691], [2.801, 2.838, 13.009], [6.172, 6.968, 18.238], [10.251, 4.047, 13.026], [9.36, 8.515, 11.868], [2.116, 8.182, 20.24], [4.197, 0.23, 20.992], [1.771, 0.874, 20.035], [6.942, 1.076, 14.144], [9.846, 4.231, 15.825], [5.707, 5.462, 20.553], [5.787, 2.588, 14.898]]}, "structure_after_r2SCAN": {"cell_angstrom": [10.5, 10.5, 30.0], "elements": "Si Si O O Si O Si O O O O O Si O O O Si O O O O Si O O Si O O O O O Si O O O O O O Si O O Si O O O Si O O O O O O Si O Si O O O Si O Si Si O Si Si Si Si Si O Si O Si O O O O Hf O Hf O O Hf O O Hf Hf Hf O Hf Hf O Hf O O O O O O O O Hf Hf O O O Hf Hf O Hf O O O O O Hf O O Hf Hf O O O Hf O O O O O Hf O O O Hf Hf O O O O Hf Hf Hf O O O O Mg O Po Po Po O O O O Po Mg O O O O O Mg O O Po Mg O Po O O O O O Mg Mg", "tags": "111011001010100101001111001110011000111011100111001000000111101000000110222122221111121121111222212122212212221121122211112111211122212211212121111111111111111111111111111111", "positions_angstrom": [[3.327, 5.246, 15.071], [10.158, 4.734, 11.541], [9.566, 7.596, 10.018], [8.092, 8.083, 7.808], [0.163, 2.692, 9.141], [2.478, 8.161, 12.639], [3.524, 4.917, 7.833], [3.116, 3.634, 6.889], [2.82, 7.852, 9.77], [4.098, 6.416, 5.342], [4.341, 3.268, 11.592], [0.769, 2.7, 5.912], [1.991, 9.632, 12.041], [2.774, 8.664, 6.312], [2.64, 6.227, 7.474], [7.68, 1.671, 9.693], [5.498, 5.743, 5.974], [0.266, 3.915, 10.232], [1.29, 6.825, 5.386], [4.812, 10.078, 5.906], [6.802, 3.958, 14.489], [4.839, 3.561, 10.121], [4.045, 3.99, 15.8], [3.014, 10.193, 10.9], [6.309, 0.128, 6.1], [5.06, 5.32, 7.48], [7.003, 6.945, 10.805], [8.676, 8.525, 15.858], [3.623, 4.471, 9.397], [6.863, 2.955, 7.543], [2.055, 2.389, 6.869], [5.176, 2.2, 9.28], [2.159, 5.992, 15.889], [10.346, 6.828, 7.727], [1.585, 2.335, 8.427], [8.13, 5.674, 8.821], [4.518, 6.449, 15.009], [8.762, 0.99, 10.635], [8.556, 1.71, 12.064], [6.619, 6.899, 5.918], [10.373, 3.249, 14.385], [10.191, 1.38, 9.973], [5.186, 8.861, 10.23], [3.594, 10.123, 8.341], [2.75, 7.057, 6.081], [8.548, 4.932, 11.333], [6.189, 4.465, 10.188], [7.191, 6.392, 16.235], [6.418, 1.572, 5.34], [9.166, 7.465, 5.486], [8.429, 9.916, 10.757], [3.431, 10.082, 6.734], [10.021, 4.987, 5.975], [7.791, 7.989, 6.2], [2.642, 0.963, 6.37], [6.151, 4.342, 5.366], [6.517, 0.387, 7.685], [5.773, 7.858, 11.39], [0.45, 6.123, 11.755], [3.673, 9.262, 9.738], [8.451, 1.007, 13.516], [9.66, 3.036, 7.896], [7.432, 5.456, 10.268], [9.029, 7.041, 8.647], [10.364, 6.546, 6.116], [6.956, 3.012, 5.91], [6.589, 1.735, 8.57], [8.534, 3.008, 5.513], [9.867, 3.431, 6.321], [9.355, 1.945, 14.515], [8.738, 6.913, 15.821], [7.341, 9.453, 5.647], [6.033, 6.783, 24.44], [8.426, 8.532, 22.433], [3.226, -0.218, 24.388], [8.85, 4.971, 20.144], [5.704, 1.533, 22.629], [9.843, -0.221, 22.918], [6.033, -0.216, 24.441], [3.176, 8.534, 22.431], [4.015, 8.358, 19.84], [0.608, -0.098, 16.168], [1.844, 2.878, 20.467], [0.129, 1.617, 20.178], [7.103, 1.639, 20.634], [7.177, 8.532, 24.018], [9.645, 6.975, 20.813], [5.897, 0.089, 17.649], [4.591, 6.783, 22.914], [3.186, 1.852, 18.214], [7.596, 8.412, 20.342], [7.886, 0.419, 17.237], [5.507, 1.769, 16.636], [5.704, 5.032, 22.628], [3.175, 1.534, 22.431], [0.784, -0.22, 24.444], [3.175, 5.036, 22.432], [4.652, 6.691, 20.737], [8.474, 3.284, 24.392], [3.532, 1.536, 20.243], [1.929, 5.03, 24.019], [6.033, 3.284, 24.442], [0.454, 8.532, 22.631], [8.709, 6.422, 14.264], [7.178, 5.032, 24.019], [1.929, 1.531, 24.018], [9.108, 4.196, 18.202], [7.178, 1.532, 24.019], [0.783, 3.281, 24.446], [3.224, 3.283, 24.387], [7.271, 6.358, 19.806], [6.074, 8.757, 18.925], [8.425, 1.534, 22.434], [0.368, 8.49, 20.106], [7.288, 3.682, 20.522], [3.225, 6.783, 24.39], [9.841, 6.78, 22.919], [4.592, 3.284, 22.914], [10.114, -0.282, 20.876], [9.87, 3.353, 20.905], [5.584, 1.387, 19.235], [2.342, 4.771, 20.304], [0.453, 5.031, 22.632], [0.567, 5.322, 19.487], [4.69, 6.726, 11.835], [3.007, 4.539, 18.534], [0.453, 1.531, 22.634], [1.823, 0.389, 17.791], [4.413, 3.374, 20.792], [0.749, 9.163, 18.243], [0.785, 6.781, 24.443], [1.93, 8.53, 24.018], [9.841, 3.28, 22.92], [3.616, 9.684, 17.871], [8.474, 6.783, 24.393], [8.475, -0.219, 24.391], [4.31, 7.126, 17.905], [4.481, 3.371, 17.632], [4.593, -0.216, 22.916], [9.482, 9.652, 17.222], [5.704, 8.534, 22.628], [7.07, -0.314, 20.957], [8.425, 5.035, 22.434], [6.372, 8.584, 12.69], [8.791, 2.275, 17.75], [1.913, 0.239, 13.172], [3.657, 8.098, 16.343], [6.629, 5.848, 14.218], [0.449, 4.863, 17.362], [1.302, 2.492, 14.589], [9.341, 10.144, 13.494], [8.952, 8.712, 18.953], [4.168, 1.72, 13.95], [2.666, 6.552, 11.391], [0.501, 0.544, 14.41], [5.768, 4.596, 18.336], [0.558, 9.34, 11.343], [5.382, 9.245, 15.936], [0.238, 1.693, 18.113], [9.912, 6.578, 16.898], [6.101, 9.699, 14.188], [2.959, 4.724, 13.55], [8.659, 1.505, 19.519], [2.82, 2.598, 12.921], [6.23, 6.472, 18.051], [10.356, 3.822, 12.873], [9.334, 8.464, 11.831], [2.161, 7.653, 19.987], [4.242, -0.323, 20.785], [1.835, 0.375, 19.836], [6.962, 0.888, 14.079], [9.948, 4.185, 15.588], [5.777, 4.92, 20.354], [5.755, 2.36, 14.798]]}, "run_times": ["melt and quench of 2 cells with the learned potential PET-MAD, 64 runs (174 atoms): 2,159 to 5,844 s each on 4 vCPUs (AMD EPYC, Intel Xeon).", "r²SCAN relaxation, 128 runs (174 atoms): 508 to 2,954 s each on 16 vCPUs (AMD EPYC, Intel Xeon).", "HSE06 single point, 4 runs (174 atoms): 959 to 1,443 s each on 16 vCPUs (AMD EPYC)."]}